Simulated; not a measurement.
{"formula": "Mg2CdS3", "space_group": "Fdd2", "property": "point defect", "of": {"defect": "interstitial Mg"}, "method": {"name": "HSE06 supercell at one k-point, with the atoms held where r²SCAN left them after a search in PBEsol, and corrected for its size", "program": "VASP 6.6.1, with our DFT code for the band gap and the permittivities, and pydefect 0.10.1 for the correction"}, "notes": ["Charges from +2 to 0 were calculated, in a supercell of 72 atoms whose images lie 11.5 Å apart. There, at one mean-value k-point, away from Γ, VASP relaxed eight defect structures with PBEsol, and then, with r²SCAN, the best at each charge that the defect held. A relaxation stops, often at its first step in the second functional, once it is predicted to gain under 4 meV more in the first or 8 meV in the second, and that gain is counted. One that runs out of steps may have up to 50 meV left. The size correction (after Kumagai and Oba) uses a static permittivity of 7.0 to 7.1 by axis.", "Only its likeliest places were calculated, so a lower one may have been missed. Only the nearest neighbours are listed, so longer bonds may be left out.", "The remaining notes are on the crystal's structure and ground state.", "The gap in r²SCAN is typically 20 to 30% too narrow, by our tests."], "caution": "Some of these results are doubtful; see the notes after them.", "values": {"host_band_gap_eV": 3.57, "stable_charges": null, "transition_levels": [{"charges": "+2/0", "above_valence_band_eV": null, "below_conduction_band_eV": null}]}, "structure": {"cell": {"a": 8.102, "b": 24.308, "c": 11.464}, "sites": [["Mg", "8a", 0, 0, 0], ["Mg", "8a", 0, 0, 0.4994], ["Mg", "16b", 0.0008, 0.166, 0.4989], ["Cd", "16b", 0.0007, 0.3319, 0.4992], ["S", "16b", 0.0003, 0.2464, 0.3703], ["S", "16b", 0.0077, 0.0814, 0.8751], ["S", "16b", 0.0073, 0.4171, 0.8775]], "relaxed_in": "r²SCAN", "starting_structure": "a calculated one from the Alexandria database"}, "ground_state": {"method": "r²SCAN", "program": "our DFT code", "energy_above_hull_meV_per_atom": 21, "magnetic_order": "none"}, "notes_on_the_results": {"notes": ["VASP then ran HSE06 on four of the defect's structures and on the perfect cell, with the atoms held. Those are the states that were stable in r²SCAN or might become so, and the hybrid hasn't tested any other charge. The valence-band top is the perfect cell's highest level, moved by r²SCAN's step from its k-point to the true top, and the gap of 3.6 eV is HSE06's by our DFT code.", "As the Fermi level rises through the gap, the defect's charge seems to go from +2 to 0. (+2/0) isn't settled: at a charge of +1, the study in r²SCAN, with self-interaction taken out, traps its electron, and the hybrid binds it less than that study does, and by under 0.6 eV if at all, on a structure from that study. Whatever that state's energy, the charges +2 and 0 cross 3.15 eV above the valence-band top and 0.42 eV below the conduction-band bottom. The charge of 0 may not be stable at all, since the state at a charge of +1 may lie lower. No negative state was found to be stable in the gap.", "Counting from the valence-band top, the study from r²SCAN's energies, in the same gap, has (+2/+1) at 2.64 eV; (+1/0) not settled. That study's energy at a charge of +1 isn't plain r²SCAN's, whose self-interaction tends to spread a carrier. The trapped electron's energy is taken from its orbital, as calculated in the same structure without that carrier. Not all of that study's levels are settled.", "At a charge of +2, it has 4 S at 2.39 to 2.42 Å. At a charge of 0, it has 4 S at 2.47 to 2.68 Å and 1 Cd at 2.62 Å, and one Cd atom has moved 0.8 Å off its site.", "With self-interaction taken out, the study in r²SCAN traps an electron 0.93 eV from the conduction-band bottom, at a charge of +1. Methods can differ by half an eV or more on such a carrier, even on one structure.", "No run was made at a negative charge, since the search stops where PBEsol shows no level of the defect's own for more electrons, so such a state isn't ruled out.", "These further numbers aren't settled. A state at a charge of +1 isn't counted, since a carrier is bound less than in r²SCAN with its self-interaction taken out. If it is counted, then by HSE06's own states, at +2, +1 and 0, the metastable (+2/+1) lies 0.39 eV below the conduction-band bottom.", "HSE06 often makes so wide a gap too narrow, by a few tenths of an eV or, in the widest, by over 2 eV, so levels may lie further from one edge or both than is given, and one just inside the true gap may be missed."], "on_the_method": {"known_error": "This sort of defect wasn't checked systematically, but donors' levels deeper than 0.1 eV were 0.3 eV from measured ones on average, and anion vacancies' 0.5 eV."}}, "run_times": {"this_property": ["Our DFT code, r²SCAN single point (24 atoms, 25 k-points): 18 s on 4 vCPUs (Intel Xeon 6975P-C).", "Our DFT code, HSE06 single point (24 atoms, 15 k-points): 1.9 min on 16 vCPUs (Intel Xeon).", "Our DFT code, r²SCAN single point with band energies (24 atoms, 32 k-points, bands at 4 k-points): 29 s on 4 vCPUs (Intel Xeon 6975P-C).", "Our DFT code, r²SCAN DFPT Γ-point phonons, permittivity and Born charges with their ground state (24 atoms, 25 k-points, further k-points of its own for the field's response): 98 s on 16 vCPUs (AMD EPYC).", "pydefect, finite-size charge corrections, 14 runs: 2 to 5 s each on 4 vCPUs, summing to 40 s.", "Its runs, timed or not, include those on the perfect crystal, and the semilocal search for the defect's structures."]}}